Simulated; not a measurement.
{"formula": "ZrFe4Zn", "space_group": "F-43m", "property": "orbital make-up of the electronic states", "method": {"name": "r²SCAN, with Löwdin's projections of the states", "program": "our DFT code", "known_error": "In our tests on 61 crystals, our DFT code and VASP agreed within 0.05 eV on a centre and 1 point on a share nine times in ten, but another choice of orbitals often changes a share by 10 to 60% of itself, and typically moves a centre by 0.1 eV, or by 0.3 for an early metal's d and 0.7 for a metal's p."}, "notes": ["Our DFT code projects the states on free atoms' orbitals, made orthogonal by Löwdin's method, and our own script averages over energy, so counts and shares are approximate.", "A shell's centre is the mean energy of the middle 80% of its filled states, over all its element's atoms, and its marks are the means around their 10% and 90% points. Its count includes its share of the bonds, so a formally empty shell has one too.", "In our tests against measurement (in arXiv:1505.05245 and arXiv:2007.11150), r²SCAN put the d states of Zn and Cd 1.6 to 3.2 eV too high.", "Energies are from the Fermi level, and states are counted down to −12 eV, or −17 for Zr 4d and Zn 3d. A shell may have gaps between its marks, so its centre is a mean and needn't be a level. Weight in a distant band can pull a mark far out, and the centre too.", "Densities of states are of both spins, and are converged to about 5%, except beside narrow peaks and in dips. Those at the Fermi level are averaged over about 0.1 eV, so beside a steep edge they take in its tail.", "The rest of the states lies in shells that aren't named, such as most elements' outer s, or in no orbital, as between the atoms. Most metals' empty p shells aren't projected on, so their neighbours' counts and shares take in part of that weight.", "The remaining notes are on the crystal's structure and ground state.", "r²SCAN puts the magnetic metals Cr, Fe and Co too low in energy beside many of their compounds, so one that has been made can seem unstable, most of all where that element is among its competing phases.", "r²SCAN can give a metal moments that are too large, or that the real one lacks, and can choose the wrong order."], "values": {"filled_shells": {"Zr 4d": {"electrons_per_atom": 3.4, "centre_eV": -2.34, "lower_mark_eV": -5.0, "upper_mark_eV": -0.6}, "Fe 3d": {"electrons_per_atom": 6.8, "centre_eV": -2.4, "lower_mark_eV": -4.2, "upper_mark_eV": -0.8}, "Zn 3d": {"electrons_per_atom": 9.9, "centre_eV": -7.23, "lower_mark_eV": -7.3, "upper_mark_eV": -7.1}}, "states_at_the_fermi_level_per_eV_per_atom": 1.25, "mean_states_per_eV_per_atom_in_ranges_from_the_fermi_level": {"−1.5 to 0 eV": 1.09, "−0.3 to 0 eV": 0.72, "0 to 0.3 eV": 0.86, "0 to 1.5 eV": 0.64}, "shares_at_the_fermi_level_percent": {"Fe 3d": 68, "Zr 4d": 15, "Zn 3d": 1, "the rest": 16}, "states_at_the_fermi_level_per_eV_per_atom_of_its_element": {"Zr 4d": 1.15, "Fe 3d": 1.29, "Zn 3d": 0.041}}, "structure": {"cell": {"a": 6.912}, "sites": [["Zr", "4a", 0, 0, 0], ["Fe", "16e", 0.6254, 0.6254, 0.6254], ["Zn", "4c", 0.25, 0.25, 0.25]], "relaxed_in": "r²SCAN", "starting_structure": "a calculated one from the Open Quantum Materials Database"}, "ground_state": {"method": "r²SCAN", "program": "our DFT code", "energy_above_hull_meV_per_atom": 93, "magnetic_order": "ferrimagnetic"}, "notes_on_the_results": {"notes": ["Within 1.5 eV of the Fermi level the density of states, per eV and atom and averaged over about 0.1 eV, is highest (2.01) at −1.20 eV. Within 1.5 eV of the Fermi level it is lowest (0.35) at −0.25 eV."]}, "run_times": {"this_property": ["Our DFT code, r²SCAN single point with density of states (6 atoms, 9×9×9 k-mesh, 17×17×17 k-mesh for the density of states, spin-polarised): 75 s on 4 vCPUs (AMD EPYC)."]}}